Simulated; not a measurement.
{"step": "Ni(CH2CHCH)* → Ni* + CH2CHCH*", "covered_by": "SiCl*, 9 in the cell, or 8.6 a nm²", "face": "δ-Ni₂Si(100)", "about": "Part of a network of reactions for the thermal atomic layer deposition of Ni2Si on itself. The slab was cut from the crystal at rev-vdW-DF2's lattice (a = 5.016, b = 3.715, c = 7.040 Å), and is 6.9 Å thick, with its lowest 44% of atoms held and Ni outermost. In rev-vdW-DF2 it had the lowest surface energy, by only 1 to 3%, of 57 endings of 9 low-index faces that aren't polar, each in its smallest cell, at chemical potentials midway between those of the film's equilibria with its two neighbouring solids. In rev-vdW-DF2's tests of this slab with Cl, CO and an adatom, a finer k-mesh than the energies' moved an energy of adsorption by up to 0.007 eV (0.5%), a wider cell (where the site was the same) by 0.009 eV (0.7%), and more held layers by 0.07 eV (5.0%), where the percentages are of those energies' mean size. The film is taken to be this form of the crystal, though it may grow in another, or be amorphous.", "method": "Plane-wave PAW DFT in our DFT code. rev-vdW-DF2 made the structures and vibrations, from starts that learned potentials proposed, and r²SCAN+rVV10, optB88-vdW and RPBE are single points on those structures. optB88-vdW is close kin to rev-vdW-DF2, so their agreement shows little. RPBE has no dispersion, so it binds large fragments too weakly, to the slab and to each other. A star marks what is adsorbed. Energies are electronic, with no zero-point energy unless they say so. PET-MAD ran with D3 dispersion. The slab is Ni48Si24, with its lowest 32 atoms held, in a cell of 1.05 nm² by 25 Å, with a dipole correction. Its k-mesh is 2×2 shifted for structures and 3×3 for energies, which are extrapolated from a Gaussian smearing of 0.2 eV. Each energy had a search for lower electronic states. rev-vdW-DF2's also tested for a magnet, and the other methods have spin only where it found one. In a bond or a structure the slab's atoms are marked (s) and the layer's (l), and z is from the slab's highest atom under the layer alone. Atoms count as bonded within 1.22 times the sum of their covalent radii plus 0.1 Å, and hollows of different stacking aren't told apart. Wavenumbers are with the slab held still, so by the reduced mass the stretch of a bond to one of its atoms is too low, by up to about half where that atom is much the lighter. The layer is held still too, so the stretch of a heavy atom's bond to one of its light atoms can be several times too low. The layer's copies are spectators, and whatever the equation names is added to them. Every structure has that same count, which stay whole on the slab but are arranged anew, and its energy is taken against the layer alone, as its own search arranged it, which needn't be the lowest way. What is added can squeeze the spectators into the rest of a small cell, which can cost more than on a wide face at this coverage. Only a metal atom that is added, bare or in a complex, may bond to spectators, and not if one of its ligands is their like. Any other bond to one counts as another species, and so as another step. Whether such a layer would form, or last at a process's temperature, isn't tested here. Each reactant and product is at its lowest found, in a cell of its own with the whole layer.", "the_layer_alone_in_rev-vdW-DF2": {"copies_by_their_bonds": {"Si to 2 Ni": 5, "Si to 3 Ni": 2, "Si to 3 Ni and 1 Si": 1, "Si to 4 Ni and 3 Si": 1}, "contacts_of_bonding_length_between_copies": {"Cl–Si": 1, "Si–Si": 6}}, "search": "The learned potential PET-MAD began 32 scans, tried tops in 112 further arrangements of the spectators, and refined the lowest. Another search began from a low pose of Ni(CH2CHCH)* that DFT had relaxed. DFT tried only the lowest few paths, and a lower one may exist. Moves between sites, of the spectators too, are taken to be faster than the step.", "known_errors": ["Against 15 barriers of small molecules on Ru, Rh, Ir and NiAl, derived from measurements (three are those of functionals that match molecular beams, one of them RPBE), the mean absolute error was 0.41 eV (46% of the mean size) in rev-vdW-DF2, 0.50 (55%) in r²SCAN+rVV10, 0.35 (39%) in optB88-vdW and 0.16 (18%) in RPBE. On average rev-vdW-DF2 put the 7 from the gas 0.56 eV (77%) too low, the 5 splittings on the surface 0.29 eV (31%) too low and the 3 recombinations 0.28 eV (22%) too high. In rev-vdW-DF2, 29 differences between them of over 0.2 eV (0.87 on average) were 58% off, and 86% had the right sign. So rev-vdW-DF2 missed our pass mark (0.2 eV and 25%, with differences under 50% off and 85% right in sign). RPBE met it. Trends between faces are barely tested. No measured case had a halogen, a precursor or a large ligand, or was on Mo or a silicide.", "In all 26 whole reactions that were checked against tabulated enthalpies (of metal halides, carbonyls and RuO₄), all four methods put the way from the gaseous precursor to the film too far uphill, by a mean 1.6 to 1.9 eV a molecule (47% to 57% of the mean size). Their spread doesn't show this error, and how it's shared among the steps is unknown.", "That check is of clean faces. Among spectators only two values were checked, water's binding among O on Ru and CO's barrier to burning among O on Rh (with 0.44 of a layer, against the measured 0.5), and the mean absolute error was 0.18 eV (20% of the mean size) in rev-vdW-DF2, 0.33 (37%) in r²SCAN+rVV10, 0.18 (21%) in optB88-vdW and 0.27 (30%) in RPBE. These are too few for a pass.", "A lower arrangement may exist. A fragment that is no step's reactant has seldom had such a start.", "Of 161 random states and tops on covered faces, a search twice as long from another seed found one lower by over 0.1 eV for 29 (18%), by 1.12 eV at most, and only a higher one for 25. It found one for 1 of the 2 that had none.", "In 14 random cases with no spin in the narrower cells, VASP's r²SCAN+rVV10 gave the saddles' heights over their two ends within 0.008 eV of this program's on average (1.0% of their mean size), and 0.04 eV at worst."], "outcome": "The top is a saddle that was converged on DFT's forces, with a negative curvature along its mode. DFT relaxations from its two sides gave the structures before and after it. Those could stop at 0.05 eV/Å, so either may be a shelf and no true minimum.", "top_above_the_reactants_eV": {"covered": {"rev-vdW-DF2": 2.28, "r²SCAN+rVV10": 2.09, "optB88-vdW": 2.49, "RPBE": 2.48, "range": "0.40 eV, 17% of their mean size (0.40 eV without RPBE)"}, "clean": {"rev-vdW-DF2": 0.41, "r²SCAN+rVV10": 0.54, "optB88-vdW": 0.36, "RPBE": 0.37}}, "top_above_the_products_eV": {"covered": {"r²SCAN+rVV10": 0.75, "RPBE": 0.74}, "clean": {"rev-vdW-DF2": 0.28, "r²SCAN+rVV10": 0.3, "optB88-vdW": 0.35, "RPBE": 0.34}}, "reaction_energy_eV": {"covered": {"rev-vdW-DF2": 1.58, "r²SCAN+rVV10": 1.34, "optB88-vdW": 1.79, "RPBE": 1.75, "range": "0.45 eV, 28% of their mean size (0.45 eV without RPBE)", "signs": "agree"}, "clean": {"rev-vdW-DF2": 0.13, "r²SCAN+rVV10": 0.24, "optB88-vdW": 0.01, "RPBE": 0.03}}, "rise_of_the_top_from_the_clean_face_eV": {"rev-vdW-DF2": 3.24, "r²SCAN+rVV10": 3.35, "optB88-vdW": 3.4, "RPBE": 4.13, "range": "0.89 eV, 25% of their mean size (0.16 eV without RPBE)", "signs": "agree"}, "rates": {"about": "By transition-state theory, at kT/h over the highest in free energy of the top and the two sides, with no tunnelling, diffusion or count of equivalent paths. Where two fragments meet, a constant is per site, and is to be multiplied by both coverages. The adsorbate's atoms vibrate harmonically on a rigid slab, with imaginary modes and those under 50 cm⁻¹ raised to that, which understates the entropy of what is loosely bound. They leave out the layer's own vibrations and the entropy of its arrangements.", "°C": [200, 300, 400], "forward": {"rev-vdW-DF2_zero_point_change_to_the_top_eV": -0.04, "rev-vdW-DF2_prefactor_over_the_top_at_300_°C_per_s": "6.0e+12", "log10_rate_constant_per_s": {"rev-vdW-DF2": [-11.1, -6.9, -4.0], "r²SCAN+rVV10": [-9.1, -5.2, -2.5], "optB88-vdW": [-13.4, -8.8, -5.6], "RPBE": [-13.2, -8.7, -5.5], "range": [4.3, 3.6, 3.1], "range_without_RPBE": [4.3, 3.6, 3.1]}}, "backward": {"rev-vdW-DF2_zero_point_change_to_the_top_eV": -0.03, "rev-vdW-DF2_prefactor_over_the_top_at_300_°C_per_s": "6.2e+12", "log10_rate_constant_per_s": {"rev-vdW-DF2": [5.6, 6.9, 7.8], "r²SCAN+rVV10": [5.1, 6.5, 7.5], "optB88-vdW": [5.6, 6.9, 7.8], "RPBE": [5.3, 6.6, 7.5], "range": [0.5, 0.4, 0.3], "range_without_RPBE": [0.5, 0.4, 0.3]}}}, "in_rev-vdW-DF2": {"apart": {"Ni(CH2CHCH)*": "Ni to 2 Ni and 1 Si; C to 1 Ni and 1 Si; Ni to a spectator's Si (×2)", "Ni*": "Ni to 4 Ni and 1 Si; Ni to a spectator's Si (×4)", "CH2CHCH*": "C to 1 Ni and 1 Si; C to 1 Ni (×2)"}, "along_the_path": {"before": {"eV_against_the_top_on_the_structures_mesh": -0.83, "parting_Ni1–C2_Å": 2.04, "bonded": "Ni to 4 Ni and 2 Si; C to 1 Ni and 1 Si; C to 1 Ni"}, "top": {"eV_against_the_top_on_the_structures_mesh": 0.0, "parting_Ni1–C2_Å": 2.63, "bonded": "Ni to 3 Ni and 2 Si; C to 1 Ni and 1 Si; C to 1 Ni (×2); Ni to a spectator's Si; Ni to a spectator's Cl"}, "after": {"eV_against_the_top_on_the_structures_mesh": -0.78, "parting_Ni1–C2_Å": 3.84, "bonded": "Ni to 4 Ni and 1 Si; C to 1 Ni and 1 Si; C to 1 Ni (×2); Ni to a spectator's Si (×3); Ni to a spectator's Cl"}}, "at_the_top": {"bonds_to_the_slab_Å": {"Ni1–Ni(s)": [2.38, 2.46, 2.61], "Ni1–Si(s)": [2.42, 2.45], "C2–Si(s)": [1.91], "C2–Ni(s)": [2.02], "C4–Ni(s)": [2.24], "C6–Ni(s)": [2.08]}, "own_bonds_Å": {"C2–H3": 1.1, "C2–C4": 1.49, "C4–H5": 1.1, "C4–C6": 1.4, "C6–H7": 1.09, "C6–H8": 1.09}, "bader_charge_e": -0.76, "bader_charges_e": {"Ni1": 0.07, "C2": -0.82, "H3": 0.07, "C4": -0.1, "H5": 0.04, "C6": -0.13, "H7": 0.05, "H8": 0.07}, "work_function_eV": {"the_layer_alone": 5.38, "with_it": 5.08}, "wavenumbers_cm-1": "10 152 169 189 223 289 327 394 497 564 766 795 877 956 971 1073 1183 1231 1339 1451 2937 2953 3038 3135", "to_the_nearest_spectators_Å": ["Ni1–Si(l) 2.39", "Ni1–Cl(l) 2.49", "H7–Cl(l) 2.58", "H5–Cl(l) 2.79"], "structure_Å": "Ni1 0.00 0.00 0.39; C2 2.22 1.34 0.83; H3 2.53 0.74 1.71; C4 1.37 2.44 1.35; H5 0.36 2.16 1.69; C6 1.91 3.56 1.99; H7 2.99 3.68 2.01; H8 1.37 4.00 2.84; Ni(s) 0.14 0.58 -2.16; Si(s) -1.32 -1.13 -1.29; Si(s) 2.13 0.32 -0.78; Ni(s) -1.92 1.10 -0.69; Ni(s) 0.92 -1.60 -1.12; Ni(s) 3.92 1.82 -0.16; Ni(s) 1.18 4.38 0.23; Si(l) 0.92 -2.11 1.03; Cl(l) 0.58 -0.79 2.68; Cl(l) 5.12 2.98 3.29; Cl(l) -1.84 3.83 2.08"}}, "doubts": ["Some of these results are doubtful; see the notes after them."], "notes_on_the_results": {"doubts": ["CH2CHCH*, with the layer, moves an atom of the slab by about 0.87 Å, so it doesn't simply lie on the face as that was cut.", "On a rigid slab the saddle has no imaginary mode, so its lowest one is left out of the rates."]}, "run_times": ["a search for a fragment's layers with the learned potential PET-MAD (100 atoms): 3,895 s on 16 vCPUs (AMD EPYC).", "anneals by molecular dynamics, and relaxations with a learned potential, and not DFT (90 atoms): 187 s on one shared H100.", "relaxations with a learned potential, and not DFT (90 atoms): 1 s on one shared H100.", "rev-vdW-DF2 relaxation of a slab in our DFT code, 5 runs (90 atoms): 80 to 193 s each on 16 vCPUs (AMD EPYC, Intel Xeon).", "rev-vdW-DF2 single point on a slab in our DFT code, with a search for lower electronic states, 3 runs (90 to 98 atoms): 52 to 641 s each on 16 vCPUs (AMD EPYC, Intel Xeon).", "a search for a fragment's poses with the learned potential PET-MAD (80 atoms): 508 s on 16 vCPUs (AMD EPYC).", "a search for a step's saddles with the learned potential PET-MAD, 4 runs (80 to 98 atoms): 1,560 to 3,954 s each on 16 vCPUs (AMD EPYC, Intel Xeon).", "a search for a fragment's poses among spectators with the learned potential PET-MAD (98 atoms): 544 s on 16 vCPUs (Intel Xeon).", "rev-vdW-DF2 search for a saddle and its ends in our DFT code, with the learned potential PET-MAD choosing the steps, 4 runs (98 atoms): 703 to 3,274 s each on 16 vCPUs (AMD EPYC, Intel Xeon).", "r²SCAN+rVV10 single point on a slab in our DFT code, with a search for lower electronic states, 2 runs (90 to 98 atoms): 219 to 221 s each on 16 vCPUs (AMD EPYC).", "optB88-vdW single point on a slab in our DFT code, with a search for lower electronic states, 2 runs (90 to 98 atoms): 79 to 81 s each on 16 vCPUs (AMD EPYC, Intel Xeon).", "RPBE single point on a slab in our DFT code, with a search for lower electronic states, 2 runs (90 to 98 atoms): 50 to 107 s each on 16 vCPUs (AMD EPYC, Intel Xeon).", "rev-vdW-DF2 force constants of an adsorbate by finite differences in our DFT code, 2 runs (98 atoms): 543 to 607 s each on 16 vCPUs (Intel Xeon)."]}